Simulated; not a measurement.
{"formula": "MgZnMnF6", "space_group": "P-31c", "property": "surface energy and band edges", "of": {"face": "(1 0 -1 2)", "termination": "2 F, with 2 F at 0.40 Å and MgZn at 0.72 Å beneath it as cut"}, "method": {"name": "r²SCAN+U (U = 1.7 eV on Mn) on a slab, with HSE06 for the band edges that are marked so", "program": "dft", "known_error": "Magnets with a gap are untested, and on ten faces of other crystals ionisation energies were on average 0.8 eV too low in r²SCAN and 0.4 eV off in HSE06, and up to 1.7 and 1.1 too low. No slab in those tests had a U."}, "notes": ["The slab was started in the crystal's magnetic order, and no other was tried at the face.", "The band edges are the crystal's own, and leave out the face's states in the gap.", "The moments are sizes, for each element's outermost atoms, however deep those lie. Each is within a sphere whose radius is about 0.4 of its atom's shortest bond, so a change in that bond at the face changes the value by that alone.", "The cut breaks 6.1 Mn–F (2.15 Å), 3.0 Mg–F (1.98 Å) and 3.0 Zn–F (2.03 Å) bonds per nm², for the two new faces together.", "With a U, the d or f electrons at a face may have several states, and no other was sought.", "The slab is bare and stoichiometric. A learned potential (PET-OMat) chose its cut and starting positions, from which r²SCAN+U relaxed it, with its middle held. A reconstruction may have been missed.", "The remaining notes are on the crystal's structure and ground state.", "In our tests on five chlorides and bromides, the gap in r²SCAN with a U was up to 1.5 eV too narrow. We have tested no fluoride, whose gap may be several eV too narrow.", "r²SCAN+U can choose the wrong magnetic order, or give one to a crystal that really has none."], "caution": "The crystal's structure or ground state is in some doubt; see the notes after the results.", "values": {"surface_energy_J_per_m2": 0.59, "ionisation_energy_eV": 7.29, "electron_affinity_eV": 3.21, "ionisation_energy_hse06_eV": 8.08, "electron_affinity_hse06_eV": 2.79, "gap_at_face_eV": 3.79, "filled_surface_states_above_valence_top_eV": 0.29, "tensile_surface_stress_averaged_over_directions_N_per_m": 0.8, "outer_atoms_move_out_from_slab_middle_A": {"F": -0.04}, "moment_within_spheres_of_topmost_atoms_μB": {"Mn": 4.15}, "their_moment_within_spheres_in_the_crystal_μB": {"Mn": 4.31}}, "structure": {"cell": {"a": 5.161, "c": 9.139}, "sites": [["Mg", "2c", "1/3", "2/3", 0.25], ["Zn", "2d", "2/3", "1/3", 0.25], ["Mn", "2b", 0, 0, 0], ["F", "12i", 0.0067, 0.3462, 0.1329]], "relaxed_in": "r²SCAN+U (U = 1.7 eV on Mn)", "starting_structure": "a calculated one from the Alexandria database", "slab": {"atoms": 108, "thickness_A": 19.2, "surface_cell": {"a": 5.16, "b": 12.78, "gamma": 90.0}}}, "ground_state": {"method": "r²SCAN+U", "program": "dft", "energy_above_hull_meV_per_atom": 19, "magnetic_order": "antiferromagnetic", "kind_of_order_is_decided_in_this_method": false}, "notes_on_the_results": {"notes": ["The remaining notes are on the crystal's structure and ground state.", "The magnetic order is undecided, since the lowest states are too close to rank with confidence.", "The gap depends on the order: in r²SCAN+U and on the same k-points, another state, with a net moment of 5.0 μB per formula unit, has a gap that is 0.37 eV narrower."]}, "run_times": {"this_property": ["The learned potential PET-OMat, first guess at the structure, which DFT may not use (18 atoms): 8 s on 4 vCPUs (Intel Xeon).", "The learned potential PET-OMat, screening and relaxations of candidate slabs, 4 runs: from 84 s (at most 96 atoms, 1 face) to 5.2 min (at most 96 atoms, 11 faces) on 16 vCPUs, summing to 12 min.", "r²SCAN+U relaxation in a fixed cell, 10 runs (8 k-points, spin-polarised, cell with vacuum): from 30 s (54 atoms, 5 steps) to 2.3 min (90 atoms, 4 steps) on 16 vCPUs, summing to 13 min.", "r²SCAN+U single point, 17 runs (spin-polarised, cell with vacuum): from 11 s (54 atoms, 6 k-points) to 2.0 min (90 atoms, 8 k-points) on 16 vCPUs, summing to 15 min.", "r²SCAN+U single point, 3 runs (18 atoms, spin-polarised): from 24 s (48 k-points) to 33 s (72 k-points) on 4 vCPUs (Intel Xeon), summing to 88 s.", "r²SCAN+U single point with band energies, 5 runs (bands at 22 k-points, spin-polarised, cell with vacuum): from 3.4 min (90 atoms, 8 k-points) to 10 min (90 atoms, 12 k-points) on 16 vCPUs, summing to 27 min.", "r²SCAN+U single point with band energies, 2 runs (18 atoms, bands at 1 k-point, spin-polarised): 13 s (32 k-points) and 13 s (48 k-points) on 4 vCPUs (Intel Xeon).", "HSE06 single point (18 atoms, 32 k-points, spin-polarised): 21 s on 16 vCPUs (AMD EPYC).", "HSE06 single point, 5 runs (spin-polarised, cell with vacuum): from 2.1 min to 5.4 min (both of those: 54 atoms, 6 k-points) on 16 vCPUs, summing to 17 min.", "Together these used 23 vCPU-hours.", "These runs were for 5 cuts of its faces together."]}}